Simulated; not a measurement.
{"formula": "Cs3Rb2US6", "space_group": "C2/m", "property": "orbital make-up of the electronic states", "method": {"name": "r²SCAN+rVV10, with Löwdin's projections of the states", "program": "our DFT code", "known_error": "In our tests on 61 crystals, our DFT code and VASP agreed within 0.05 eV on a centre and 1 point on a share nine times in ten, but another choice of orbitals often changes a share by 10 to 60% of itself, and typically moves a centre by 0.1 eV, or by 0.3 for an early metal's d and 0.7 for a metal's p."}, "notes": ["Our DFT code projects the states on free atoms' orbitals, made orthogonal by Löwdin's method, and our own script averages over energy, so counts and shares are approximate.", "A shell's centre is the mean energy of the middle 80% of its filled states, over all its element's atoms, and its marks are the means around their 10% and 90% points. Its count includes its share of the bonds, so a formally empty shell has one too.", "In reality the 5f states of U are much changed by spin–orbit coupling and by correlation, which are left out, so their figures are only a rough guide.", "Densities of states are of both spins, and are converged to about 5%, except beside narrow peaks and in dips. Those at the Fermi level are averaged over about 0.1 eV, so beside a steep edge they take in its tail.", "The empty d shells of Cs and Rb aren't projected on, though those of Ca, Sr and Ba are. So the other atoms' figures take in part of that weight, and can read up to about a fifth higher than they would beside one of those three.", "The rest of the states lies in shells that aren't named, such as most elements' outer s, or in no orbital, as between the atoms. Most metals' empty p shells aren't projected on, so their neighbours' counts and shares take in part of that weight.", "The d shell of U is wide enough to take in part of the neighbours' states, so its weight in the filled states and at the Fermi level can be too high.", "These states are calculated without spin–orbit coupling, which would split Cs 5p and Rb 4p.", "The remaining notes are on the crystal's structure and ground state.", "r²SCAN+rVV10 can give a metal moments that are too large, or that the real one lacks, and can choose the wrong order."], "values": {"filled_shells": {"Cs 5p": {"electrons_per_atom": 6.0, "centre_eV": -7.95, "lower_mark_eV": -8.3, "upper_mark_eV": -7.8}, "Rb 4p": {"electrons_per_atom": 6.0, "centre_eV": -9.93, "lower_mark_eV": -10.5, "upper_mark_eV": -9.7}, "U 6d": {"electrons_per_atom": 2.9, "centre_eV": null, "lower_mark_eV": null, "upper_mark_eV": -1.8}, "U 5f": {"electrons_per_atom": 2.8, "centre_eV": -0.9, "lower_mark_eV": -1.4, "upper_mark_eV": -0.7}, "S 3p": {"electrons_per_atom": 4.7, "centre_eV": -1.23, "lower_mark_eV": -2.2, "upper_mark_eV": -0.3}}, "states_at_the_fermi_level_per_eV_per_atom": 0.81, "mean_states_per_eV_per_atom_in_ranges_from_the_fermi_level": {"−1.5 to 0 eV": 1.28, "−0.3 to 0 eV": 0.92, "0 to 0.3 eV": 0.27, "0 to 1.5 eV": 0.17}, "shares_at_the_fermi_level_percent": {"S 3p": 96, "the rest": 3}, "states_at_the_fermi_level_per_eV_per_atom_of_its_element": {"U 6d": 0.005, "U 5f": 0.031, "S 3p": 1.56}}, "structure": {"cell": {"a": 8.011, "b": 13.611, "c": 7.996, "beta": 108.73}, "sites": [["Cs", "2a", 0, 0, 0], ["Cs", "4g", 0, 0.3146, 0], ["Rb", "4h", 0, 0.1631, 0.5], ["U", "2d", 0, 0.5, 0.5], ["S", "4i", 0.3098, 0, 0.7041], ["S", "8j", 0.1964, 0.3665, 0.6918]], "relaxed_in": "r²SCAN+rVV10", "starting_structure": "a calculated one from the Alexandria database"}, "ground_state": {"method": "r²SCAN+rVV10", "program": "our DFT code", "energy_above_hull_meV_per_atom": 68, "magnetic_order": "ferromagnetic"}, "notes_on_the_results": {"notes": ["Part of U 6d lies far down, among the s bands, which pull its lower mark down to −11.4 eV, and can pull its centre too, which comes out at −3.92 eV, so neither is given as a value.", "Energies are from the Fermi level, and states are counted down to −12 eV, or −17 for Cs 5p, Rb 4p, U 6d and S 3p. A shell may have gaps between its marks, so its centre is a mean and needn't be a level. Weight in a distant band can pull a mark far out, and the centre too.", "Within 1.5 eV of the Fermi level the density of states, per eV and atom and averaged over about 0.1 eV, is highest (3.26) at −0.85 eV. It stays above half of that from −1.13 to −0.73 eV. Unaveraged, it is under 0.002, as in a gap or a very light band, from about +0.12 to +1.27 eV.", "The remaining notes are on the crystal's structure and ground state.", "The ground state's Fermi level lies about 0.1 eV below a gap of about 1.2 eV, with 1 hole between them for every 12 atoms."]}, "run_times": {"this_property": ["Our DFT code, r²SCAN+rVV10 single point with density of states (12 atoms, 180 k-points, 900-point k-mesh for the density of states, spin-polarised): 5.5 min on 16 vCPUs (Intel Xeon)."]}}